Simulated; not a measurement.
{"formula": "Y4ZnAl3", "space_group": "Imm2", "property": "electric field gradients and quadrupole couplings", "method": {"name": "r²SCAN", "program": "dft", "known_error": "In our tests on 74 crystals, none a known magnet or with a U, 83 quadrupole couplings lay typically 10% from the measured ones, but small ones can be far off, and in four salts with nearly degenerate d orbitals Fe's Mössbauer splittings were mostly 1.6 to 3 times too large."}, "notes": ["The gradients are for atoms at rest. Vzz is the tensor's principal value of largest size. A coupling is the size of eQVzz/h, for the isotope's tabulated quadrupole moment Q (Stone, IAEA, INDC(NDS)-0833, 2021). A site's number counts its element's sites in the structure's order.", "The gradients are those of the magnetic state, whose order, uneven filling of the orbitals or slight distortion can give a site a gradient or an asymmetry that the structure's symmetry forbids. Where it makes a site's atoms differ, the largest is given. An NQR line leaves out the hyperfine field of that order, which would split it."], "caution": "Some of these results are doubtful; see the notes after them.", "structure": {"cell": {"a": 4.052, "b": 4.398, "c": 22.444}, "sites": [["Y", "2a", 0, 0, 0], ["Y", "2a", 0, 0, 0.3951], ["Y", "2b", 0, 0.5, 0.1458], ["Y", "2b", 0, 0.5, 0.7533], ["Zn", "2a", 0, 0, 0.5384], ["Al", "2a", 0, 0, 0.8599], ["Al", "2b", 0, 0.5, 0.2873], ["Al", "2b", 0, 0.5, 0.6079]], "relaxed_in": "r²SCAN", "starting_structure": "a calculated one, made by putting other elements into a structure from the Materials Project or the Crystallography Open Database and relaxing it with the learned potential PET-OMat"}, "values": {"sites": {"Y1": {"Vzz_1e21_V_per_m2": -2.67, "asymmetry": 0.12}, "Y2": {"Vzz_1e21_V_per_m2": -1.08, "asymmetry": 0.98}, "Y3": {"Vzz_1e21_V_per_m2": 0.65, "asymmetry": 0.89}, "Y4": {"Vzz_1e21_V_per_m2": 1.37, "asymmetry": 0.89}, "Zn": {"Vzz_1e21_V_per_m2": 4.83, "asymmetry": 0.1, "isotope": "67Zn", "quadrupole_coupling_size_MHz": 14.3, "highest_NQR_line_MHz": 4.27}, "Al1": {"Vzz_1e21_V_per_m2": 0.81, "asymmetry": 0.1, "Vzz_axis": "along a", "isotope": "27Al", "quadrupole_coupling_size_MHz": 2.86, "highest_NQR_line_MHz": 0.857}, "Al2": {"Vzz_1e21_V_per_m2": 0.74, "asymmetry": 0.32, "Vzz_axis": "along a", "isotope": "27Al", "quadrupole_coupling_size_MHz": 2.63, "highest_NQR_line_MHz": 0.773}, "Al3": {"Vzz_1e21_V_per_m2": 1.69, "asymmetry": 0.26, "Vzz_axis": "along a", "isotope": "27Al", "quadrupole_coupling_size_MHz": 5.98, "highest_NQR_line_MHz": 1.77}}}, "ground_state": {"method": "r²SCAN", "program": "dft", "energy_above_hull_meV_per_atom": 24, "magnetic_order": "ferromagnetic", "kind_of_order_is_decided_in_this_method": false}, "notes_on_the_results": {"notes": ["By Löwdin's projections, Al1's p orbital along the axis of Vzz holds 0.75 electrons, and the two across it 0.93 each on average; Al2's p orbital along the axis of Vzz holds 0.75 electrons, and the two across it 0.93 each on average; Al3's p orbital along the axis of Vzz holds 0.85 electrons, and the two across it 1.02 each on average. These counts move charge from anions to cations, so they compare only between sites with like neighbours, and to about 0.03 electron. In our tests an imbalance of under 0.2 electron followed the gradient poorly.", "At Y1, Y2, Y3, Y4 and Zn, a coarser mesh of k-points may change the gradient by up to a quarter, or by 0.04 × 10²¹ V/m² where it is small.", "Where the asymmetry is near 1, Vzz's sign and axis say little.", "The remaining notes are on the crystal's structure and ground state.", "The magnetic order is undecided, since a rougher run with opposed spins, which are slight within the atomic spheres, ended near or below parallel spins and wasn't followed up. DFT often gives a metal weak moments that the real one lacks, so this one's may not be real."]}, "run_times": {"this_property": ["r²SCAN single point with electric field gradients, 2 runs (8 atoms, spin-polarised): 49 s (1,024 k-points) and 83 s (1,920 k-points) on 16 vCPUs (AMD EPYC).", "r²SCAN single point (8 atoms, 480 k-points, spin-polarised): 34 s on 16 vCPUs (AMD EPYC).", "Together these used 44 vCPU-minutes."]}}